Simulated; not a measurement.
{"formula": "Y2As4O9", "space_group": "P-1", "property": "electronic permittivity and Born charges", "method": {"name": "HSE06 perturbation theory, with the ions held, on the structure from r²SCAN", "program": "dft", "known_error": "In our tests of HSE06 on 19 crystals without moments, the electronic permittivity was typically 2% from the measured one, and at worst 35% too low."}, "notes": ["The indices and the reflectance, at normal incidence, hold well below the gap and above the vibrations, and the polarisability is by Clausius and Mossotti's relation. A single permittivity is a mean over directions, and the single index and the reflectance follow from the mean electronic permittivity. The principal indices are listed lowest first, and the birefringence is their spread.", "Tensors have x along a and y in the plane of a and b, and a Born tensor is that of the atom at its site's listed position, with a row for each direction of the field. An element's sites are numbered in the structure's order.", "The structure's stability wasn't tested in HSE06.", "The remaining notes are on the crystal's structure and ground state.", "The gap in r²SCAN is typically 20 to 30% too narrow, by our tests."], "caution": "Some of these results are doubtful; see the notes after them.", "structure": {"cell": {"a": 6.7, "b": 7.444, "c": 9.613, "alpha": 95.73, "beta": 104.07, "gamma": 104.51}, "sites": [["Y", "2i", 0.2224, 0.0318, 0.409], ["Y", "2i", 0.2565, 0.5594, 0.3813], ["As", "2i", 0.1849, 0.2714, 0.0715], ["As", "2i", 0.2433, 0.4177, 0.7112], ["As", "2i", 0.3077, 0.8525, 0.7047], ["As", "2i", 0.3212, 0.743, 0.0846], ["O", "2i", 0.014, 0.729, 0.3332], ["O", "2i", 0.1001, 0.829, 0.0004], ["O", "2i", 0.1249, 0.6041, 0.645], ["O", "2i", 0.1274, 0.966, 0.6232], ["O", "2i", 0.1774, 0.5156, 0.1223], ["O", "2i", 0.2189, 0.247, 0.2528], ["O", "2i", 0.3427, 0.3743, 0.559], ["O", "2i", 0.3745, 0.8426, 0.2644], ["O", "2i", 0.4103, 0.8296, 0.5505]], "relaxed_in": "r²SCAN", "starting_structure": "a guess, made by putting other elements into another crystal's structure, and relaxing or resizing it with learned potentials"}, "values": {"electronic_permittivity": 3.67, "refractive_index": 1.92, "principal_refractive_indices": [1.865, 1.936, 1.945], "birefringence": 0.08, "reflectance_below_the_gap": 0.099, "electronic_polarisability_Å3_per_formula_unit": 24.9, "electronic_permittivity_tensor": [[3.63, 0.02, 0.13], [0.02, 3.78, -0.03], [0.13, -0.03, 3.6]], "born_charges_e": [{"site": "Y1", "mean": 4.16, "tensor": [[4.21, 0.23, 0.25], [0.04, 4.65, -0.25], [-0.22, -0.25, 3.63]]}, {"site": "Y2", "mean": 3.73, "tensor": [[3.88, -0.14, 0.12], [0.05, 3.3, -0.01], [-0.04, 0.03, 4.0]]}, {"site": "As1", "mean": 2.78, "tensor": [[2.45, 0.17, 0.58], [-0.2, 2.85, 0.06], [0.7, 0.37, 3.02]]}, {"site": "As2", "mean": 2.45, "tensor": [[2.75, 0.16, -0.22], [-0.13, 2.5, -0.18], [-0.24, -0.12, 2.1]]}, {"site": "As3", "mean": 2.85, "tensor": [[2.61, 0.16, 0.03], [0.48, 3.72, 0.15], [-0.04, 0.13, 2.22]]}, {"site": "As4", "mean": 2.74, "tensor": [[2.34, -0.3, 0.62], [0.1, 2.79, 0.07], [0.61, -0.36, 3.1]]}, {"site": "O1", "mean": -2.02, "tensor": [[-2.54, -0.56, -0.7], [-0.81, -2.38, -0.49], [-0.17, -0.11, -1.13]]}, {"site": "O2", "mean": -2.1, "tensor": [[-3.32, 0.14, -0.9], [0.07, -1.24, 0.01], [-2.06, 0.09, -1.73]]}, {"site": "O3", "mean": -2.08, "tensor": [[-1.69, -0.16, -0.5], [-0.14, -3.33, -0.17], [-0.17, 0, -1.22]]}, {"site": "O4", "mean": -2.02, "tensor": [[-2.58, 0.59, -0.74], [0.72, -1.83, 0.77], [-0.14, 0.38, -1.65]]}, {"site": "O5", "mean": -1.97, "tensor": [[-0.96, -0.03, 0.16], [-0.04, -3.48, -0.08], [0.17, -0.06, -1.45]]}, {"site": "O6", "mean": -2.08, "tensor": [[-1.19, 0.2, -0.11], [0.07, -2.03, 0.93], [0.35, 0.5, -3.02]]}, {"site": "O7", "mean": -2.09, "tensor": [[-2.21, 0.04, 0.78], [0.2, -1.5, 0.05], [0.36, 0.11, -2.55]]}, {"site": "O8", "mean": -2.15, "tensor": [[-1.47, -0.3, 0.14], [-0.21, -2.19, -0.65], [0.63, -0.48, -2.8]]}, {"site": "O9", "mean": -2.21, "tensor": [[-2.27, -0.19, 0.49], [-0.22, -1.83, -0.22], [0.23, -0.24, -2.52]]}]}, "ground_state": {"method": "r²SCAN", "program": "dft", "energy_above_hull_meV_per_atom": 8, "magnetic_order": "none"}, "notes_on_the_results": {"notes": ["Those differ slightly, which adds to the error of any difference between the runs, and can by itself fail a check.", "The field's k-mesh was a little too coarse. So HSE06's response is corrected by two thirds of the change that r²SCAN shows from that mesh to a converged one, since HSE06's electronic permittivity changed by about that share in our tests. Uncorrected, the mean electronic permittivity is 3.64."]}, "run_times": {"this_property": ["HSE06 single point (30 atoms, 8 k-points): 30 s on 16 vCPUs (Intel Xeon).", "HSE06 DFPT permittivity and Born charges with their ground state (30 atoms, 8 k-points): 22 min on 16 vCPUs (Intel Xeon).", "r²SCAN DFPT permittivity and Born charges with their ground state (30 atoms, 8 k-points): 2.1 min on 16 vCPUs (Intel Xeon).", "r²SCAN DFPT permittivity and Born charges with their ground state (30 atoms, 24 k-points, further k-points of its own for the field's response): 37 s on 16 vCPUs (Intel Xeon).", "Together these used 6.7 vCPU-hours."]}}